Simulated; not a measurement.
{"formula": "La8MgAl7O24", "space_group": "Pm-3m", "property": "optical response and colour of a metal", "method": {"name": "r²SCAN", "program": "dft", "known_error": "In our tests on 21 metals, its reflectance near 633 nm missed the measured one by 4 percentage points in the median, but by 19 to 28 in copper, TiN and AuAl₂, and in an earlier test by 38 in VN."}, "notes": ["The spectrum is that of independent particles, without local fields or spin–orbit coupling. The free electrons' damping isn't calculated, but taken as 0.1 eV. The transitions between bands are smeared by 0.1 eV, and their lifetimes, which would smooth peaks and dips, are left out.", "A reflectance is a flat surface's at normal incidence, and the colour is that of its mirror reflection in daylight. They and ε are means over polarisations. The film is free-standing and has that mean ε, and the sunlight is AM1.5G. The sphere is far smaller than the wavelength, and a value for a range is a mean over photon energy.", "r²SCAN misplaces the f levels of La, so the transitions from or to them are unreliable.", "The lowest plasmon is taken as the first energy at which ε₁ rises through zero with an ε₂ under 2, or under 5 if that zero is sharp. The strongest peak of energy loss can lie far higher."], "caution": "The crystal's structure or ground state is in some doubt; see the notes after the results.", "values": {"unscreened_plasma_energy_of_free_electrons_eV": 1.27, "lowest_plasmon_eV": 0.7, "interband_onset_eV": null, "width_of_clear_window_above_plasmon_eV": 4.32, "reflectance_percent": {"450 nm": 12, "550 nm": 12, "633 nm": 11, "650 nm": 10}, "permittivity_at_633_nm": {"ε1": 3.9, "ε2": 0.04}, "interband_ε2": {"0.5 eV": 0.6, "0.75 eV": 0.21, "1 eV": 0.42, "1.25 eV": 0.27, "1.5 eV": 0.2, "2 eV": 0.01, "3 eV": 0.01, "5 eV": 0.84}, "colour_CIELAB": {"L*": 41, "a*": -2, "b*": -2, "C*": 2}, "sunlight_absorbed_by_an_opaque_piece_percent": 88, "daylight_through_a_10_nm_film_percent": 96, "absorption_of_a_small_sphere_in_water_um2_per_um3": {"400 to 700 nm": 0.33, "700 to 1350 nm": 1.1}, "mean_interband_ε2_from_800_to_2500_nm": 0.3}, "structure": {"cell": {"a": 7.609}, "sites": [["La", "8g", 0.2488, 0.2488, 0.2488], ["Mg", "1a", 0, 0, 0], ["Al", "1b", 0.5, 0.5, 0.5], ["Al", "3c", 0, 0.5, 0.5], ["Al", "3d", 0.5, 0, 0], ["O", "6e", 0.2606, 0, 0], ["O", "6f", 0.2503, 0.5, 0.5], ["O", "12h", 0.2519, 0.5, 0]], "relaxed_in": "r²SCAN", "starting_structure": "a calculated one from the Materials Project"}, "ground_state": {"method": "r²SCAN", "program": "dft", "energy_above_hull_meV_per_atom": 31, "magnetic_order": "none"}, "notes_on_the_results": {"notes": ["With the transitions between bands, the lowest plasmon lies at 0.70 eV, where the mean ε₁ rises through zero and ε₂, with the free electrons' part, is 0.67.", "Up to 8 eV, the mean ε₂ of the transitions between bands has local peaks of 0.20 at 2.6 eV and 5.1 at 5.9 eV. It is already over 1 at 0.3 eV, the lowest energy that is looked at, so no onset is given. But it falls under 1 higher up. Counting only energies below 5 eV, it stays there longest from 0.44 eV, and that stretch ends at 5.03 eV. It stays under 1 from the plasmon up to 5.03 eV, which is a clear window of 4.32 eV.", "Between 0.5 and 5 eV, a small sphere of it in water absorbs with its most prominent peak at 0.54 eV, where its cross-section for each volume is 39 μm² per μm³ and ε is −3.3 + 1.5i. The sphere's plasmon needs ε₁ near −3.5 and a small ε₂.", "The remaining notes are on the crystal's structure and ground state.", "The ground state's Fermi level lies less than 0.1 eV below a gap of about 4.0 eV, with 1 hole between them for every 40 atoms. A functional without exact exchange, or a high symmetry, can spread out a carrier that the real crystal traps."]}, "run_times": {"this_property": ["r²SCAN single point with independent-particle optics (40 atoms, 128 k-points, 372 bands, k·p interpolation between the k-points): 62 s on 16 vCPUs (AMD EPYC)."]}}